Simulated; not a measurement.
{"formula": "Zr4C2Sb", "space_group": "Cmcm", "property": "plasma frequency and Fermi velocity", "method": {"name": "r²SCAN", "program": "The DFT code and BoltzTraP2 26.3.1", "known_error": "In our tests on 28 metals, its plasma frequencies missed the measured ones by 13% in the median and were mostly too high, most of all in the magnets Fe and FeSn, at 1.7 and 2.6 times the measured."}, "notes": ["BoltzTraP2 interpolated the bands from 420 irreducible k-points. The sums over the Fermi surface are at 300 K, without spin–orbit coupling. The plasma frequency is Drude's, unscreened. All electrons are taken to have one mean free path λ, which isn't calculated. Correlations that make electrons heavier are left out."], "structure": {"cell": {"a": 3.544, "b": 11.363, "c": 12.029}, "sites": [["Zr", "4a", 0, 0, 0], ["Zr", "4c", 0, 0.4143, 0.25], ["Zr", "8f", 0, 0.2604, 0.6022], ["C", "8f", 0, 0.3648, 0.0618], ["Sb", "4c", 0, 0.108, 0.25]], "relaxed_in": "r²SCAN", "starting_structure": "a calculated one from the Alexandria database"}, "values": {"plasma_frequency_eV": 2.78, "rms_fermi_velocity_1e5_m_per_s": 4.2, "resistivity_times_mean_free_path_1e-16_ohm_m2": 28.0, "lowest_plasma_frequency_eV": 2.19, "highest_plasma_frequency_eV": 3.46, "resistivity_times_mean_free_path_along_best_axis_1e-16_ohm_m2": 18.5, "resistivity_times_mean_free_path_along_worst_axis_1e-16_ohm_m2": 52.3}, "ground_state": {"method": "r²SCAN", "program": "dft", "energy_above_hull_meV_per_atom": 68, "magnetic_order": "none"}, "notes_on_the_results": {"notes": ["The plasma frequency is 3.46 eV along a, 2.53 along b and 2.19 along c, with a root mean square of 2.78. On their own k-mesh, these sums have 0.29 states per eV and atom at the Fermi level.", "The resistivity times λ is 18.5 × 10⁻¹⁶ Ω m² along a, 29.7 along b and 52.3 along c, with a harmonic mean of 28.0."]}, "run_times": {"this_property": ["r²SCAN single point with band energies, 5 runs (14 atoms, 192 k-points): from 9 s (bands at 68 k-points) to 59 s (bands at 420 k-points) on 16 vCPUs, summing to 2.0 min.", "BoltzTraP2, band interpolation and Boltzmann transport, 3 runs (14 atoms, 7 bands): from 4 s (68 irreducible k-points) to 5 s (420 irreducible k-points) on 4 vCPUs (AMD EPYC), summing to 13 s.", "Together these used 33 vCPU-minutes."]}}